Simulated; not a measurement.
{"property": "binding energies and charge levels of a defect pair", "host": "germanium", "formula": "Ge", "space_group": "Fd-3m", "defect": "As on a site of Ge next to N on a site of Ge", "symbol": "As_Ge–N_Ge", "method": "The defects' values and the gaps are calculated by DFT, and not measured. The main ones are the hybrid HSE06's, with r²SCAN's beside them where those were obtained. The program is the DFT code, a plane-wave PAW code, at 420 eV, with one mean-value k-point in each supercell. In every functional the cell is held at r²SCAN's lattice, and the host's sites and the distances between them are r²SCAN's. At each charge r²SCAN relaxed many starts in the small cell (sites, bonds made or broken, spins and random moves), and the best of those in the main cell. HSE06 then relaxed the best few at the charges that might be stable, with further starts where a carrier might settle on one atom. In the main cell the lowest states' energies add r²SCAN's change from that k-point to a 2×2×2 mesh. Charged cells have Kumagai and Oba's correction (Phys. Rev. B 89, 195205), by our own code, with the static permittivity. Band edges are the perfect crystal's in the same functional, a hybrid's from a coarse mesh plus r²SCAN's change to a fine one, and they aren't shifted to the measured gap. As a check of the size, r²SCAN's lowest structures were relaxed again in the large cell. There is no spin–orbit coupling, dispersion term or vibrational energy. Each run's spin is collinear and fixed. Open shells with no net spin were tried only on dangling bonds in a covalent crystal, or where some moments had turned over by themselves. Holes on separate anions were mostly tried only with parallel spins, so their net spin is undecided.", "known_error": "Against 60 measured levels of pairs, most of them in Si and none a deep one in an oxide, this method's HSE06 missed by 0.09 eV on average and by at most 0.42, so close levels or spins may be in the wrong order, and 14 of the 60 came out metastable or at or beyond a band's edge. Against 18 measured binding energies HSE06 missed by 0.21 eV on average and by at most 0.74, nearly always binding too strongly. Other functionals' values weren't checked against measurements. Levels in wide-gap oxides and nitrides are probably less sure, since they move with the share of exact exchange. The large cell moved about 95% of r²SCAN's levels and bindings by 0.09 eV or less, though it tends to move a layered host's further. Searching 61 defects again, with three times the random moves, found a lower state in HSE06 for 5 of them, by 0.2 to 0.5 eV, and at 7 of 183 stable charges.", "definitions": "The two parts are nearest neighbours of their kinds of site, and an interstitial lies beside its partner or on an atom beside it. A binding energy is the separate parts' energy less the pair's, so it's positive where they attract. At a fixed charge the parts share it in the cheapest way that their counted states allow, which may leave a hole (h⁺) or an electron (e⁻) to the crystal. At a given Fermi level each has its own stable charge, and electrons come and go at that level. A neutral defect is the lowest of its neutral state and its charged ones with their carriers given to the crystal, at the band's edge or self-trapped. Each charge has the lowest sites, shape and spin that were found for it, so a level may join states on unlike sites. Levels are thermodynamic. Stable charges, structures and unlabelled values are HSE06's. A level at or just beyond an edge is of a localised state, and may lie inside the real gap, above all where HSE06's is too narrow. Another functional's values are for the same charges, from its own valence band, and may lie outside its own gap. They're left out where no such state was obtained in it, or its lowest isn't counted. A state isn't counted if a carrier has over 30% of its weight spread on the far half of the atoms, so shallow, hydrogen-like levels are missing, and such a donor or acceptor shows as charged across the gap. Nor is one in which the host breaks down at an extreme charge, by joining its anions with more holes than the parts bring or by further atoms leaving their sites, though most that have a milder charge's shape do count, as do most pairs with v_O at +2. Such states weren't searched in full. A state's energy is its cell's less the perfect cell's, with its electrons exchanged at the valence band's top and no reservoir for its atoms. Its nearest atoms are in Å from its middle. An atom's moment is the spin in its share of the cell, which can be a neighbour's dangling bond's. A small v is a vacancy.", "notes_with_values_in_HSE06_unless_they_name_another_method": [], "band_gap_eV": {"HSE06": 0.75, "r2SCAN": 0.35}, "binding_energies": {"at_fixed_charge": [{"reaction": "As_Ge(+1) + N_Ge(-1) → As_Ge–N_Ge(0)", "binding_eV": {"HSE06": 1.17, "r2SCAN": 1.14, "r2SCAN_in_the_large_cell": 1.15}}], "by_fermi_level_in_HSE06": [{"fermi_level": "the valence band's top", "reaction": "As_Ge(+1) + N_Ge(+1) + 2 e⁻ → As_Ge–N_Ge(0)", "binding_eV": {"HSE06": 0.49}}, {"fermi_level": "mid-gap", "reaction": "As_Ge(+1) + N_Ge(0) + e⁻ → As_Ge–N_Ge(0)", "binding_eV": {"HSE06": 1.17}}, {"fermi_level": "the conduction band's bottom", "reaction": "As_Ge(+1) + N_Ge(-1) → As_Ge–N_Ge(0)", "binding_eV": {"HSE06": 1.17}}], "between_neutral_defects_in_HSE06": {"binding_eV": {"HSE06": 1.54}, "with_their_carriers_in_the_crystal": ["As_Ge(+1)"]}}, "stable_charges_in_HSE06": [0], "charge_transition_levels": [], "parts_alone": {"As_Ge": {"stable_charges_in_HSE06": [1], "charge_transition_levels": []}, "N_Ge": {"stable_charges_in_HSE06": [1, 0, -1], "charge_transition_levels": [{"transition": "(+1/0)", "above_valence_band_eV": {"HSE06": 0.31, "r2SCAN": 0.06, "r2SCAN_in_the_large_cell": 0.13}, "below_conduction_band_in_HSE06_eV": 0.44}, {"transition": "(0/-1)", "above_valence_band_eV": {"HSE06": 0.38, "r2SCAN": 0.24, "r2SCAN_in_the_large_cell": 0.22}, "below_conduction_band_in_HSE06_eV": 0.37}]}}, "states": [{"method": "HSE06, with r²SCAN's change to the finer mesh in its energy", "charge": 0, "stable_for_fermi_levels_eV": [0.0, 0.75], "net_spin_μB": 0, "structure": "One N lies 0.78 Å from a 4-fold site of Ge, with 3 Ge at 1.93 Å. One As lies on a 4-fold site of Ge, with 3 Ge at 2.45 to 2.46 Å and 1 N at 3.16 Å. Those two atoms are 3.16 Å apart.", "energy_eV": {"HSE06": 3352.677}, "of_which_Kumagai_Oba_correction_eV": 0, "nearest_atoms": ["N -0.91 -0.91 -0.92", "As 0.91 0.91 0.92", "Ge 0.59 -1.77 -1.77", "Ge -1.77 0.59 -1.77", "Ge -1.77 -1.77 0.59", "Ge -0.35 2.41 2.40", "Ge 2.41 -0.35 2.40", "Ge 2.40 2.40 -0.35", "Ge -3.32 -0.52 -3.33", "Ge -0.52 -3.32 -3.33", "Ge -3.32 -3.32 -0.52"]}], "search": {"charges_tried": [-2, -1, 0, 1, 2, 3, 4], "r2SCAN_relaxations_in_the_small_cell": 401, "r2SCAN_relaxations_in_the_main_cell": 26, "HSE06_relaxations": 2}, "host_crystal": {"lattice": "relaxed in r²SCAN", "primitive_cell_Å": ["0.0000 2.8377 -2.8377", "-2.8373 -2.8377 0.0000", "0.0000 2.8377 2.8377"], "atoms_Å": ["Ge -2.1280 0.7094 -2.1283", "Ge -0.7093 2.1283 2.1283"], "static_permittivity_in_r2SCAN_xx_yy_zz": [17.6, 17.6, 17.6], "supercells": {"small": {"atoms": 64, "nearest_image_Å": 11.3}, "main": {"atoms": 216, "nearest_image_Å": 17.0, "matrix": [[3, 6, 3], [3, 0, 3], [3, 0, -3]], "k_point": [0.23, -0.23, -0.25]}, "large": {"atoms": 440, "nearest_image_Å": 23.7}}}, "run_times": ["search of many r²SCAN relaxations, four at a time, in the small cell, 11 runs (64 atoms): 1,184 to 2,122 s each on 16 vCPUs (AMD EPYC).", "r²SCAN relaxation, in the main cell: 79 s on 32 vCPUs (AMD EPYC).", "r²SCAN relaxation, in the main cell, 26 runs: 7 to 40 s each on one H100.", "HSE06 band edges, in the primitive cell (2 atoms): 10 s on 32 vCPUs (AMD EPYC).", "r²SCAN band edges, in the primitive cell, 2 runs (2 atoms): 6 to 20 s each on 32 vCPUs (AMD EPYC).", "HSE06 relaxation, in the main cell, 3 runs: 16 to 20 s each on one H100.", "r²SCAN single point, in the main cell on 2×2×2 k-points: 239 s on 32 vCPUs (AMD EPYC).", "r²SCAN single point, in the main cell on 2×2×2 k-points, 4 runs: 10 to 19 s each on one H100.", "r²SCAN single point, in the main cell: 5 s on one H100.", "r²SCAN relaxation, in the large cell, 2 runs: 14 to 17 s each on one H100."]}